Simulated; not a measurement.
{"formula": "NaTi3Bi5", "space_group": "P6/mmm", "property": "Bader charges", "method": {"name": "r²SCAN+rVV10, with Bader's analysis of the density", "program": "our DFT code", "known_error": "In our tests on over 100 crystals, our DFT code's and VASP's mean charges of an element differed by 0.01 e in the median, and by about 0.3 e at most, in perchlorates, where our DFT code's match a calculation with all the electrons."}, "notes": ["Sites are numbered by element in the order of the structure's list, and are given only where an element's atoms differ by 0.05 e or more.", "A Bader charge is not an oxidation state: in a salt it's usually smaller, and in an alloy it also counts how the atoms share the space.", "Our own script averages the atoms' charges, and gives any maximum of the density on a bond between two like atoms of a non-metal or metalloid to those atoms.", "Electrons between the atoms, as in an electride, count as an atom's unless the density has a maximum there.", "The values leave out spin–orbit coupling."], "values": {"mean_charges_e": {"Na": 0.87, "Ti": 0.91, "Bi": -0.72}, "charges_of_unlike_sites_e": {"Bi1": -1.03, "Bi2": -0.64}, "mean_basin_volumes_Å3": {"Na": 13.4, "Ti": 12.9, "Bi": 40.7}}, "structure": {"cell": {"a": 5.726, "c": 9.001}, "sites": [["Na", "1a", 0, 0, 0], ["Ti", "3g", 0.5, 0, 0.5], ["Bi", "1b", 0, 0, 0.5], ["Bi", "4h", "1/3", "2/3", 0.2253]], "relaxed_in": "r²SCAN+rVV10", "starting_structure": "a calculated one from the Open Quantum Materials Database"}, "ground_state": {"method": "r²SCAN+rVV10", "program": "our DFT code", "energy_above_hull_meV_per_atom": 42, "magnetic_order": "none"}, "notes_on_the_results": {"notes": ["The remaining notes are on the crystal's structure and ground state.", "Spin–orbit coupling takes the ground state's density of states at the Fermi level from 0.46 to 0.57 per eV per atom."]}, "run_times": {"this_property": ["Our DFT code, r²SCAN+rVV10 single point with Bader charges (9 atoms, 486 k-points): 16 s on 4 vCPUs (AMD EPYC)."]}}